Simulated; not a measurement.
{"material": "amorphous Al₅₅Ba₃₅B₁₀ oxide", "nominal_atomic_percent": {"Al": 23.66, "B": 4.3, "Ba": 15.05, "O": 56.99}, "how_its_cells_were_made": "The learned potential PET-MAD-S 1.6 cooled 6 melts of about 100 atoms (starting temperature 4000 to 4400 K) at 110 to 120 K/ps, with its pressure corrected to DFT's, to 45% of their starting temperature, and then to 300 K in a few ps. VASP, in r²SCAN+rVV10 without spin, then relaxed each glass's atoms and volume at 0 K. Springs kept the hot anions from pairing. So fast a quench leaves more disorder than a real glass has, and the composition may really crystallise or unmix.", "cell": "Number 1 of 6. One cell's values scatter about the glass's.", "atoms_in_the_cell": {"Al": 24, "B": 4, "Ba": 15, "O": 57}, "structure": {"method": "A learned potential's quench, last relaxed in r²SCAN+rVV10 by our DFT code.", "cubic_cell_side_angstrom": 11.617, "positions_angstrom": {"Al": [[0.35, 2.0, 1.91], [10.22, 10.98, 1.97], [9.25, 9.82, 4.18], [9.94, 4.25, 1.59], [2.97, 7.5, 7.34], [6.67, 8.86, 3.08], [7.17, 0.11, 3.0], [0.1, 10.58, 5.98], [0.56, 8.91, 3.33], [5.89, 0.07, 10.34], [5.55, 4.2, 5.34], [1.64, 10.05, 8.94], [4.68, 6.97, 4.71], [4.64, 9.28, 9.21], [8.68, 10.56, 10.68], [7.76, 2.93, 3.11], [3.3, 1.25, 9.66], [11.4, 5.12, 10.81], [0.59, 6.46, 5.54], [5.28, 1.88, 7.18], [9.06, 4.08, 9.11], [1.01, 0.53, 4.0], [10.8, 3.37, 4.24], [2.46, 3.38, 11.6]], "B": [[2.92, 4.95, 4.78], [10.14, 4.85, 6.55], [8.17, 1.31, 9.3], [6.36, 0.71, 5.69]], "Ba": [[7.43, 9.85, 7.56], [10.71, 7.94, 8.19], [6.18, 5.79, 8.1], [9.36, 1.34, 6.29], [4.13, 2.31, 2.83], [11.37, 1.45, 10.3], [2.51, 7.07, 10.56], [2.25, 3.95, 7.71], [8.31, 6.22, 3.79], [1.35, 5.85, 2.31], [6.39, 3.35, 0.01], [10.73, 8.21, 0.21], [3.92, 10.26, 4.66], [2.66, 10.59, 0.61], [6.73, 7.97, 11.29]], "O": [[6.93, 1.64, 2.24], [7.24, 0.26, 4.79], [1.37, 4.76, 11.51], [8.85, 0.09, 9.31], [5.33, 10.86, 8.89], [9.22, 2.59, 4.04], [0.97, 9.23, 10.32], [6.77, 0.85, 7.02], [5.92, 8.23, 8.65], [2.3, 2.68, 10.0], [3.96, 3.91, 0.68], [8.85, 11.19, 3.03], [1.05, 10.15, 4.51], [3.74, 3.93, 5.22], [10.55, 6.07, 6.05], [0.21, 0.67, 5.58], [5.82, 3.5, 6.9], [6.93, 1.46, 9.84], [10.71, 3.7, 6.02], [7.63, 7.91, 1.98], [8.92, 8.98, 9.97], [6.03, 10.47, 2.73], [3.51, 6.12, 8.3], [7.02, 10.67, 11.21], [3.9, 1.82, 8.13], [3.45, 5.9, 3.95], [2.65, 0.43, 3.44], [5.91, 5.92, 5.4], [1.78, 2.06, 0.97], [3.04, 9.0, 8.38], [5.2, 8.08, 3.53], [10.5, 9.42, 2.89], [8.21, 4.15, 1.91], [7.82, 8.89, 4.49], [10.64, 2.71, 1.07], [10.45, 5.58, 0.6], [4.47, 0.9, 10.96], [7.71, 4.78, 9.94], [0.56, 2.43, 3.62], [3.89, 7.91, 5.94], [8.88, 2.34, 8.75], [2.11, 11.59, 9.61], [10.68, 3.91, 9.78], [9.18, 4.85, 7.51], [5.06, 1.1, 5.5], [0.54, 10.14, 7.58], [1.3, 7.16, 6.94], [0.04, 6.59, 9.95], [1.37, 8.57, 1.83], [9.92, 10.93, 0.27], [0.37, 7.4, 4.14], [6.44, 3.61, 4.01], [4.3, 8.98, 10.9], [10.0, 10.16, 5.73], [1.6, 5.01, 5.14], [0.04, 0.28, 2.37], [10.67, 4.74, 3.16]]}}, "density": {"method": "The volume that VASP's r²SCAN+rVV10 gave after the learned potential's quench.", "known_error": "It was 4% from the measured density (root mean square) in 45 oxide glasses and dense films.", "g_per_cm3": 3.88}, "thermal_conductivity": {"method": "Calculated by the harmonic theory of Allen and Feldman, in r²SCAN+rVV10 without spin, by our plane-wave PAW DFT code. That relaxed the cell's atoms again at its volume, to 0.003 eV/Å, and found its force constants by perturbation theory, at 500 eV and Γ. They were interpolated to 4×4×4 wavevectors, with the long-ranged forces of the Born charges. A mode's diffusivity sums its couplings to the others by the heat flux, and we gave that sum's delta function a Gaussian's standard deviation of 1.2 meV, which is four spacings of the lower half of the modes. The modes have Bose–Einstein statistics, and the structure is frozen at every temperature. Anharmonicity, the long free paths of sound waves, any electrons' heat and a film's interfaces are left out.", "known_error": "It usually reads low, and it failed its check on films. For about 55 bulk oxide glasses at room temperature, it gave a median 0.8 of the measured value, and 0.65 to 1.1 for eight in ten. About a quarter of those were measured as diffusivities, which we multiplied by our own heat capacities. For 19 oxide and nitride films the median was 0.8 too, but that range was 0.5 to 1.6, and it predicted the changes between one laboratory's films no better than assuming none. In–Zn and In–Ga–Zn oxides read 0.45 to 0.75, and no oxide of Hf or Zr could be checked. Other temperatures are nearly unchecked, and the cold values can be much lower still, as Si₃N₄'s was at 100 K.", "at_300_k_w_per_m_k": 0.607, "along_x_y_and_z_at_300_k_w_per_m_k": [0.62, 0.607, 0.595], "by_temperature_w_per_m_k": {"100 K": 0.327, "150 K": 0.439, "200 K": 0.516, "250 K": 0.569, "300 K": 0.607, "400 K": 0.655, "500 K": 0.683, "600 K": 0.699}}, "dielectric_response": {"method": "Perturbation theory in r²SCAN+rVV10 by our DFT code, on a shifted 2×2×2 mesh, with the ions' part from the harmonic modes at Γ. One soft mode can dominate that part in a cell.", "known_error": "These weren't themselves checked against measurements. In 356 oxide cells both constants were a median 2% above those of a method in VASP, whose static constant erred by about 25% against measured oxides. That one was 1.6 to 1.8 times too high for five of nine films with much La or Zr, and only 0.4 to 0.6 of the four highest measured constants, those of Nb₂O₅, SrTa₂O₆, LaLuO₃ and a bismuth borate.", "electronic_dielectric_constant": 2.82, "static_dielectric_constant": 9.8, "mean_born_charges_e": {"Al": 2.5, "B": 1.94, "Ba": 2.59, "O": -1.87}}, "run_times": ["r²SCAN+rVV10 relaxation, perturbation theory with a field and Allen–Feldman sums in our DFT code (100 atoms): 465 s on 16 vCPUs (AMD EPYC)."]}